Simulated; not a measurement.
{"formula": "Zr2Pt2GaBi", "space_group": "I-42d", "property": "refractive index and optical absorption", "method": {"name": "r²SCAN by independent particles, moved to HSE06's gap, without excitons, local fields, phonons or spin–orbit coupling", "program": "dft", "known_error": "In our tests on 54 crystals with direct gaps over 1.2 eV, it missed the refractive index measured below the gap by 3% on average, while Abbe numbers were about a quarter too high, and absorption near the edge was often only half the measured."}, "notes": ["If p, d or f levels of Pt and Bi form a band edge, spin–orbit coupling mixes them, which can brighten a weak or forbidden transition, though not one that parity forbids, and can shrink the spread between polarisations.", "The onsets share the error of HSE06's gap. In our tests on nine compounds of Pd, Pt or Ir without moments, none an oxide, fluoride or chloride, HSE06 missed the measured gap by 0.3 eV on average, either way.", "The remaining notes are on the crystal's structure and ground state.", "In an intermetallic compound, boride, carbide or silicide of a transition metal, the gap in r²SCAN can be too wide as well as too narrow.", "With spin–orbit coupling a gap in r²SCAN is usually too narrow, so it needn't be nearer the real one than the gap without."], "caution": "Some of these results are doubtful; see the notes after them.", "structure": {"cell": {"a": 6.359, "c": 12.672}, "sites": [["Zr", "8c", 0, 0, 0.2442], ["Pt", "8d", 0.2343, 0.25, 0.125], ["Ga", "4a", 0, 0, 0], ["Bi", "4b", 0, 0, 0.5]], "relaxed_in": "r²SCAN", "starting_structure": "a calculated one from the Open Quantum Materials Database"}, "values": {"refractive_index_at_long_wavelengths": 4.14, "electronic_permittivity": 17.2, "refractive_index_at_589_nm": 5.78, "refractive_index_at_589_nm_by_polarisation": {"across c": 5.71, "along c": 5.94}, "birefringence_at_long_wavelengths": 0.009, "birefringence_at_589_nm": 0.232, "abbe_number": null, "onset_of_direct_absorption_at_1_per_μm_eV": 1.61, "onset_above_band_gap_eV": 0.36, "onset_of_direct_absorption_at_10_per_μm_eV": 1.85, "direct_absorption_at_589_nm_per_μm": 21, "efficiency_of_an_ideal_solar_cell_0.5_μm_thick_by_direct_absorption_percent": 22.2}, "ground_state": {"method": "r²SCAN", "program": "dft", "energy_above_hull_meV_per_atom": 0, "magnetic_order": "none"}, "notes_on_the_results": {"notes": ["Every transition is moved up by 0.17 eV, which makes the least direct gap 1.25 eV, as in HSE06. That is also its band gap.", "The transition across r²SCAN's least direct gap, at Γ, is forbidden or nearly so: its Kane energy 2|p|²/m is under 0.01 eV. The first transition at that point whose mean Kane energy is 1 eV or more lies 0.71 eV higher.", "Direct absorption that is under 1 per μm, but can still matter in a thick piece, begins at the least direct gap of 1.25 eV.", "Some polarisation reaches 1 per μm at 1.59 eV, and at 1.67 eV all of them do, a spread of 0.08 eV. By axis, it is first reached at 1.67 eV across c and 1.59 eV along c.", "Up to 8 eV, the mean ε₂, smoothed, has peaks of 31 at 2.8 eV and 12 at 6.3 eV.", "Light of 589 nm lies above the direct gap, so the index there is the real part of a complex one, which we haven't tested and which can change fast with the wavelength. The mean index rises by 0.0243 from 656 to 486 nm, for an Abbe number of 196.8, which doesn't count, since the crystal absorbs at or near those wavelengths.", "Sunlight (AM1.5G) offers 37.5 mA/cm² above the band gap of 1.25 eV, of which a film 500 nm thick on a mirror, with no reflection at its front, absorbs 25.5. With only the radiative loss of a perfect absorber with that gap, a film's efficiency would be 22.2%.", "Spin–orbit coupling, which is left out, narrows the least direct gap by 0.14 eV, and may move the onsets by as much."]}, "run_times": {"this_property": ["HSE06 single point with band energies (12 atoms, 75 k-points, bands at 4 k-points): 98 s on 16 vCPUs (AMD EPYC).", "r²SCAN single point with independent-particle optics, 2 runs (12 atoms, 75 k-points): 29 s (1 k-point for the optics, 58 empty bands) and 4.5 min (89 empty bands) on 4 vCPUs (AMD EPYC).", "Together these used 46 vCPU-minutes."]}}